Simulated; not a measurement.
{"formula": "KBa4Sb3O", "space_group": "I4/mcm", "property": "band gap under pressure", "method": {"name": "r²SCAN+rVV10, from cells of slightly less and more volume with the shape and atoms relaxed, at 0 K", "program": "dft", "known_error": "In our tests of r²SCAN on nine mostly stiff crystals without moments, the gap's dE/d ln V was on average 1.0 eV from the measured one and its dE/dP 7 meV per GPa, though a soft crystal's error per GPa can be many times that."}, "notes": ["The slopes leave out spin–orbit coupling, which can change them.", "The remaining notes are on the crystal's structure and ground state.", "The gap in r²SCAN+rVV10 is typically 20 to 30% too narrow, by our tests."], "caution": "Some of these results are doubtful; see the notes after them.", "structure": {"cell": {"a": 8.839, "c": 16.552}, "sites": [["K", "4c", 0, 0, 0], ["Ba", "16l", 0.159, 0.659, 0.1546], ["Sb", "4a", 0, 0, 0.25], ["Sb", "8h", 0.3843, 0.8843, 0], ["O", "4b", 0, 0.5, 0.25]], "relaxed_in": "r²SCAN+rVV10", "starting_structure": "a calculated one from the Materials Project"}, "values": {"gap_slope_with_pressure_meV_per_GPa": 21.4, "gap_slope_with_log_volume_eV": -0.63, "least_direct_gap_slope_with_log_volume_eV": 0.01, "hydrostatic_bulk_modulus_GPa": 29.3}, "ground_state": {"method": "r²SCAN+rVV10", "program": "dft", "energy_above_hull_meV_per_atom": 0, "band_gap_eV": 1.3, "band_gap_with_spin_orbit_eV": 1.25, "magnetic_order": "none"}, "notes_on_the_results": {"notes": ["With 2% less and more volume (steps of 0.02 in ln V), and the shape and atoms relaxed, the pressure changes by +0.61 and −0.56 GPa, which is a bulk modulus of 29.3 GPa. Each 1% of volume changes a by 0.34% and c by 0.32%.", "The r²SCAN+rVV10 gap changes by +13 meV when squeezed and by −12 meV when stretched, so dE/d ln V is −0.63 eV and dE/dP is 21.4 meV per GPa.", "The least direct gap changes by −1 meV when squeezed and by 0 meV when stretched, so its dE/d ln V is 0.01 eV and its dE/dP is −0.4 meV per GPa.", "A slope of under 1 eV in the volume is within the method's error, so even its sign is unsure."]}, "run_times": {"this_property": ["r²SCAN+rVV10 relaxation in a fixed cell, 5 runs (18 atoms, 75 k-points): from 12 s (1 step) to 23 s (4 steps) on 16 vCPUs (AMD EPYC), summing to 89 s.", "r²SCAN+rVV10 single point with band energies, 3 runs (18 atoms, 16 k-points, bands at 18 k-points): 10 to 15 s each on 16 vCPUs (AMD EPYC), summing to 36 s.", "Together these used 33 vCPU-minutes."]}}